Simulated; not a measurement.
{"formula": "Cs3CaCe3S8", "space_group": "R-3m", "property": "relaxed structure and formation energy", "method": {"name": "r²SCAN+rVV10", "program": "dft", "known_error": "On compounds with a large volume per atom in our tests, it missed measured formation enthalpies by 0.06 eV per atom and volumes by 1.7% on average. Its competing phases and elements may have used any of our builds. Put on one zero, their energies agreed within 0.13 meV per atom in nine of ten, but about one magnetic run in fifty ended in another state."}, "notes": ["A learned potential took the relaxation's first steps, and DFT finished it. No distortion of lower symmetry was looked for, except any that an order of spins or orbitals brings, so the crystal may be unstable against one.", "The hull is built from a list of measured and predicted phases of these elements, in the same method. Most of those were relaxed by a learned potential and then loosely by DFT, which in a few left the potential's cell as it was.", "The states at the Fermi level are averaged over about 0.1 eV.", "A label such as S1 counts that element's sites, in the structure's order.", "The formation energy is relative to bcc Cs, fcc Ca, fcc Ce and orthorhombic S₈.", "Our list of phases has no other structure of this formula, so none was compared.", "r²SCAN leaves the 4f electron of trivalent Ce at the Fermi level, which can make an insulator a metal. A partly filled 4f shell has several states in r²SCAN, and a calculation can end in one that is up to 0.1 eV per atom above the lowest.", "r²SCAN+rVV10 can give a metal moments that are too large, or that the real one lacks, and can choose the wrong order.", "The moment on Ce is the spin alone, without the orbital moment, which opposes the spin and is usually larger."], "caution": "Some of these results are doubtful; see the notes after them.", "structure": {"cell": {"a": 8.242, "c": 24.191}, "sites": [["Cs", "9d", 0.5, 0, 0.5], ["Ca", "3a", 0, 0, 0], ["Ce", "9e", 0.5, 0, 0], ["S", "6c", 0, 0, 0.2717], ["S", "18h", 0.1617, 0.8383, 0.6067]], "relaxed_in": "r²SCAN+rVV10", "before_relaxation": {"source": "a calculated one from the Alexandria database", "space_group": "R-3m", "cell": {"a": 8.34, "c": 24.311}, "sites": [["Cs", "9d", 0.5, 0, 0.5], ["Ca", "3a", 0, 0, 0], ["Ce", "9e", 0.5, 0, 0], ["S", "6c", 0, 0, 0.2725], ["S", "18h", 0.1611, 0.8389, 0.6077]]}}, "values": {"formation_energy_eV_per_atom": -2.025, "energy_above_hull_meV_per_atom": 35, "cohesive_energy_eV_per_atom": 4.84, "band_gap_eV": 0.0, "states_at_fermi_level_per_eV_per_atom": 0.93, "unenhanced_sommerfeld_coefficient_mJ_per_K2_per_mol_of_atoms": 2.2, "density_g_per_cm3": 3.91, "volume_Å3_per_atom": 31.62, "magnetic_order": "antiferromagnetic", "kind_of_order_is_decided_in_this_method": false, "net_moment_μB_per_formula_unit": 0.0, "dimensions_of_bonding": 3, "is_polar": false, "nearest_neighbours_Å": {"Ce–S": 2.76, "Ca–S": 2.85, "Cs–S": 3.48}, "neighbours": {"Cs": "6 S (2 at 3.48 and 4 at 3.54 Å)", "Ca": "6 S at 2.85 Å [CaS₆ octahedron, angles 84 to 96°]", "Ce": "6 S (4 at 2.76 and 2 at 2.81 Å) [CeS₆ octahedron, angles 84 to 96°]", "S1": "3 Ce at 2.81 Å and 3 Cs at 3.48 Å", "S2": "2 Ce at 2.76 Å, 1 Ca at 2.85 Å and 2 Cs at 3.54 Å"}, "lowest_mixture_of_other_formulas": [{"formula": "Cs3CaCe2S6", "space_group": "C2/m", "share_of_atoms": 0.758, "formation_energy_eV_per_atom": -2.051, "structure_is_from": "Alexandria"}, {"formula": "Ce3S5", "space_group": "Pnma", "share_of_atoms": 0.14, "formation_energy_eV_per_atom": -2.321, "structure_is_by_analogy": true}, {"formula": "CsCe2S6", "space_group": "Amm2", "share_of_atoms": 0.095, "formation_energy_eV_per_atom": -1.72, "structure_is_by_analogy": true}, {"formula": "CaS", "space_group": "Fm-3m", "share_of_atoms": 0.007, "formation_energy_eV_per_atom": -2.485, "structure_is_from": "the Materials Project"}], "energy_above_that_mixture_meV_per_atom": 35}, "notes_on_the_results": {"notes": ["Through its 6 S, Ca shares edges with 6 Ce. Through its 6 S, Ce shares edges with 2 Ca and 4 Ce. That count leaves out Cs.", "The magnetic order is undecided, since the lowest states are too close to rank with confidence.", "Any gap is under 0.05 eV. Its Fermi level lies less than 0.1 eV above a gap of about 1.1 eV, with 2 electrons between them for every 30 atoms, and less than 0.1 eV below a gap of about 0.4 eV, with 4 holes between them for every 30 atoms."]}, "run_times": {"relaxation_and_ground_state": ["The learned potential PET-MAD, first guess at the structure, which DFT may not use (15 atoms): 16 s on 4 vCPUs (AMD EPYC).", "r²SCAN+rVV10 single point (15 atoms, 25 k-points, spin-polarised): 3.0 min on 4 vCPUs (Intel Xeon).", "r²SCAN+rVV10 single point, 5 runs (spin-polarised): from 45 s (15 atoms, 128 k-points, light settings) to 6.4 min (30 atoms, 100 k-points) on 16 vCPUs (Intel Xeon), summing to 11 min.", "r²SCAN+rVV10 relaxation (15 atoms, 108 k-points, spin-polarised, 5 steps): 2.7 min on 16 vCPUs (Intel Xeon).", "r²SCAN+rVV10 single point (15 atoms, 100 k-points, light settings): 24 s on 4 vCPUs (Intel Xeon).", "r²SCAN+rVV10 single point, 4 runs (spin-polarised): from 37 s (15 atoms, 100 k-points, light settings) to 2.0 min (30 atoms, 64 k-points, light settings) on 16 vCPUs (Intel Xeon), summing to 4.9 min.", "r²SCAN+rVV10 single point with band energies, 2 runs (30 atoms, 100 k-points, bands at 36 k-points, spin-polarised): 2.4 to 7.9 min each on 16 vCPUs (Intel Xeon).", "Together these used 8.0 vCPU-hours."]}}